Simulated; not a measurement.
{"formula": "Li2BeSiO4", "space_group": "Pc", "property": "Bader charges", "method": {"name": "r²SCAN, with Bader's analysis of the density", "program": "our DFT code", "known_error": "In our tests on over 100 crystals, our DFT code's and VASP's mean charges of an element differed by 0.01 e in the median, and by about 0.3 e at most, in perchlorates, where our DFT code's match a calculation with all the electrons."}, "notes": ["A Bader charge is not an oxidation state: in a salt it's usually smaller, and in an alloy it also counts how the atoms share the space.", "Our own script averages the atoms' charges, and gives any maximum of the density on a bond between two like atoms of a non-metal or metalloid to those atoms.", "The remaining notes are on the crystal's structure and ground state.", "The gap in r²SCAN is typically 20 to 30% too narrow, by our tests."], "structure": {"cell": {"a": 4.691, "b": 4.933, "c": 7.675, "beta": 127.68}, "sites": [["Li", "2a", 0, 0.1649, 0], ["Li", "2a", 0.2525, 0.3243, 0.7523], ["Be", "2a", 0.5118, 0.1792, 0.5012], ["Si", "2a", 0.7609, 0.3209, 0.2501], ["O", "2a", 0.1371, 0.3006, 0.2805], ["O", "2a", 0.4536, 0.1423, 0.0341], ["O", "2a", 0.6398, 0.361, 0.7197], ["O", "2a", 0.8272, 0.1995, 0.4697]], "relaxed_in": "r²SCAN", "starting_structure": "a calculated one from the Materials Project"}, "values": {"mean_charges_e": {"Li": 0.9, "Be": 1.76, "Si": 3.31, "O": -1.72}, "mean_basin_volumes_Å3": {"Li": 3.0, "Be": 1.4, "Si": 2.8, "O": 15.1}}, "ground_state": {"method": "r²SCAN", "program": "our DFT code", "energy_above_hull_meV_per_atom": 0, "magnetic_order": "none"}, "run_times": {"this_property": ["Our DFT code, r²SCAN single point with Bader charges (16 atoms, 256 k-points): 17 s on 4 vCPUs (AMD EPYC)."]}}